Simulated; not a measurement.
{"formula": "CuSbTe3", "space_group": "P2_1/m", "property": "plasma frequency and Fermi velocity", "method": {"name": "r²SCAN+rVV10", "program": "The DFT code and BoltzTraP2 26.3.1", "known_error": "In our tests on 28 metals, its plasma frequencies missed the measured ones by 13% in the median and were mostly too high, most of all in the magnets Fe and FeSn, at 1.7 and 2.6 times the measured."}, "notes": ["BoltzTraP2 interpolated the bands from 1494 irreducible k-points. The sums over the Fermi surface are at 300 K, without spin–orbit coupling. The plasma frequency is Drude's, unscreened. All electrons are taken to have one mean free path λ, which isn't calculated. Correlations that make electrons heavier are left out."], "caution": "The crystal's structure or ground state is in some doubt; see the notes after the results.", "structure": {"cell": {"a": 7.529, "b": 3.99, "c": 9.499, "beta": 93.05}, "sites": [["Cu", "2e", 0.141, 0.25, 0.0909], ["Sb", "2e", 0.5766, 0.25, 0.319], ["Te", "2e", 0.0362, 0.25, 0.8129], ["Te", "2e", 0.2622, 0.25, 0.4855], ["Te", "2e", 0.6354, 0.25, 0.9032]], "relaxed_in": "r²SCAN+rVV10", "starting_structure": "a calculated one from the Alexandria database"}, "values": {"plasma_frequency_eV": 3.01, "rms_fermi_velocity_1e5_m_per_s": 5.29, "resistivity_times_mean_free_path_1e-16_ohm_m2": 30.3, "lowest_plasma_frequency_eV": 1.59, "highest_plasma_frequency_eV": 3.56, "resistivity_times_mean_free_path_along_best_axis_1e-16_ohm_m2": 20.4, "resistivity_times_mean_free_path_along_worst_axis_1e-16_ohm_m2": 83.8}, "ground_state": {"method": "r²SCAN+rVV10", "program": "dft", "energy_above_hull_meV_per_atom": 89, "magnetic_order": "none"}, "notes_on_the_results": {"notes": ["The plasma frequency is 3.56 eV along b, 3.47 at 16° from [10−1] and 1.59 at 3° from [101], with a root mean square of 3.01. On their own k-mesh, these sums have 0.35 states per eV and atom at the Fermi level.", "The resistivity times λ is 20.4 × 10⁻¹⁶ Ω m² along b, 26.4 at 16° from [10−1] and 83.8 at 3° from [101], with a harmonic mean of 30.3.", "The remaining notes are on the crystal's structure and ground state.", "Started from a learned potential's guess instead, DFT relaxes the crystal into another form, with space group P2_1/m and 28.09 Å³ per atom, which is 21 meV per atom lower, and which the energy above the hull doesn't count."]}, "run_times": {"this_property": ["r²SCAN+rVV10 single point with band energies, 8 runs (10 atoms, 168 k-points): from 15 s (bands at 80 k-points) to 52 s (bands at 527 k-points) on 16 vCPUs, summing to 3.6 min.", "BoltzTraP2, band interpolation and Boltzmann transport, 4 runs (10 atoms): from 2 s (5 bands, 80 irreducible k-points) to 8 s (6 bands, 1,494 irreducible k-points) on 4 vCPUs (AMD EPYC), summing to 15 s.", "Together these used 59 vCPU-minutes."]}}